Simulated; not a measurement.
{"material": "monolayer α-In₂Se₃ (octahedral In down) on Ta(110)", "family": "contacts to monolayer semiconductors", "design": {"channel": "octa-down-In2Se3", "contact": "Ta", "face": null}, "system": "monolayer α-In₂Se₃ (octahedral In down) on Ta(110)", "channel": "α-In₂Se₃ (octahedral In down)", "contact": "Ta", "contact_structure": "bcc", "contact_face": "(110)", "method": "One unstrained sheet on a slab of the contact, relaxed in r²SCAN+rVV10 by our DFT code, with 0.1 eV of Gaussian smearing, from a structure that the learned potential PET-MAD had chosen and relaxed. The free sheet's HSE06 band edges, with spin–orbit shifts from r²SCAN in VASP, are placed by the electrostatic potential at the sheet's innermost atoms. The values are the cells' weighted mean.", "check_against_measurements": {"summary": "Against published spectra of 18 monolayers on clean conductors (such as those of Bruix et al.), hole barriers were 0.20 eV off (root mean square, and 0.64 at worst), and the change from one channel to another 0.13 eV off, while three monolayer transistors' electron barriers (Xing et al. and Liu et al.) were 0.16 to 0.63 eV under the calculated ones. The change from one contact to another is much less sure: in those spectra it was 0.23 eV off, no better than predicting no change (0.20), and in devices, mostly of thicker flakes that were calculated as one sheet, it was 0.34 eV off against 0.42, a gain that rests on one laboratory's series, with only 5 of 14 large calculated changes measured at half their size or more. One more measured contact gave no result, as its relaxation didn't settle. A later comparison, with one spectrum each of MoSSe, WSSe, PtTe₂, phosphorene, arsenene and PbI₂ (such as that of Sakano et al.), was worse: their hole barriers were 0.38 eV off (0.73 for phosphorene), and a change of channel 0.41 eV, against 0.73 for predicting none. Beyond those, only the dichalcogenides of Mo and W, PtSe₂, InSe and GaSe were compared. The other properties, the metallic compounds and most of the other contacts weren't.", "properties": {"electron barrier": {"bar": "missed, with an error of 0.23 eV in a change of contact in spectra, against 0.20 for predicting no change, though it met the bar in devices and, over all the spectra, for a change of channel", "least_change_taken_as_resolved": "0.45 eV"}, "hole barrier": {"bar": "missed, with an error of 0.23 eV in a change of contact in spectra, against 0.20 for predicting no change, though it met the bar in devices and, over all the spectra, for a change of channel", "least_change_taken_as_resolved": "0.45 eV"}}, "failed": {"a barrier's change between two contacts, against spectra": "an error in a change of 0.23 eV, against a bar of 0.40 and 0.20 for predicting no change, though it beat that against devices"}}, "limits": "This is an ideal, clean and static contact to an undoped sheet, unlike a metal that is evaporated straight onto one. The free sheet's edges are moved rigidly, which leaves out the contact's screening of the gap and the mixing of their states. Barriers read from transistors can be far lower. Only pure Fe, Co and Ni have spin, and no charge density wave is looked for, though a contact's free top layer can relax into one. The sheet can shift one thin slab's work function by up to about 0.3 eV.", "notes": ["its edges are moved with the potential at its middle, so once carriers enter a band that lies on one side, the barriers can be off by about 0.3 eV"], "caution": "Some of these results are doubtful; see the notes after them.", "definitions": "The electron barrier is the sheet's conduction edge less the Fermi level, and the hole barrier the Fermi level less its valence edge. The spacing is between the two facing planes of atoms. The work of separation parts the two without letting either relax.", "free_sheet": {"structure": "α", "lattice_A": [4.028, 4.028], "ionisation_energy_eV": 6.893, "electron_affinity_eV": 5.355}, "values": {"electron_barrier_eV": 0.562, "hole_barrier_eV": 0.976, "work_function_of_slab_underside_eV": 4.976, "vacuum_level_change_on_adding_sheet_eV": -0.223, "rigid_work_of_separation_J_per_m2": 6.168, "spacing_between_outer_planes_A": 1.934}, "cells": [{"contact_thickness": "4 planes", "contact_strains": [0.0315, -0.0327], "area_A2": 84.3, "weight": 0.5, "values": {"electron_barrier_eV": 0.562, "hole_barrier_eV": 0.976, "work_function_of_slab_underside_eV": 4.97, "vacuum_level_change_on_adding_sheet_eV": -0.218, "rigid_work_of_separation_J_per_m2": 6.144, "spacing_between_outer_planes_A": 1.934}, "largest_force_eV_per_A": 0.028, "structure_from_learned_potential": {"cell_A": [[-8.056, 0.0, 0.0], [2.014, -10.465, 0.0], [0.0, 0.0, 31.111]], "symbols": ["Se", "In", "Se", "In", "Se", "Se", "In", "Se", "In", "Se", "Se", "In", "Se", "In", "Se", "Se", "In", "Se", "In", "Se", "Se", "In", "Se", "In", "Se", "Se", "In", "Se", "In", "Se", "Ta", "Ta", "Ta", "Ta", "Ta", "Ta", "Ta", "Ta", "Ta", "Ta", "Ta", "Ta", "Ta", "Ta", "Ta", "Ta", "Ta", "Ta", "Ta", "Ta", "Ta", "Ta", "Ta", "Ta", "Ta", "Ta", "Ta", "Ta", "Ta", "Ta", "Ta", "Ta", "Ta", "Ta", "Ta", "Ta", "Ta", "Ta", "Ta", "Ta", "Ta", "Ta", "Ta", "Ta"], "positions_A": [[-10.465, -7.018, 24.111], [-10.494, -4.74, 22.776], [-10.473, -4.674, 20.244], [-8.561, -6.026, 18.663], [-10.187, -7.678, 15.819], [-12.527, -3.615, 24.012], [-12.542, -1.264, 22.823], [-12.596, -1.36, 20.292], [-10.516, -2.328, 18.583], [-12.68, -3.385, 15.937], [-6.472, -7.045, 24.089], [-6.466, -4.777, 22.734], [-6.466, -4.853, 20.199], [-4.362, -5.964, 18.6], [-6.719, -6.489, 15.844], [-8.459, -3.578, 23.974], [-8.493, -1.222, 22.794], [-8.497, -1.205, 20.261], [-6.582, -2.504, 18.617], [-9.216, -3.991, 15.898], [-10.52, -0.126, 24.075], [-10.499, 2.223, 22.885], [-10.454, 2.165, 20.352], [-8.33, 1.186, 18.719], [-9.85, 0.168, 15.881], [-6.484, -0.111, 24.1], [-6.443, 2.241, 22.929], [-6.337, 2.275, 20.401], [-4.422, 0.986, 18.744], [-6.335, -0.32, 15.948], [-5.504, -1.883, 14.036], [-2.82, -0.999, 13.851], [0.013, -0.022, 14.026], [-5.691, -4.805, 14.007], [-2.943, -3.798, 14.021], [-0.115, -2.841, 13.861], [-5.788, -7.688, 13.842], [-3.18, -6.58, 13.835], [-0.396, -5.721, 14.054], [-3.26, -9.428, 14.003], [-0.502, -8.575, 14.034], [-6.774, -0.951, 11.641], [-4.028, 0.0, 11.641], [0.732, -9.513, 11.641], [-6.957, -3.805, 11.641], [-4.211, -2.854, 11.641], [-1.465, -1.903, 11.641], [0.915, -6.659, 11.641], [-4.394, -5.708, 11.641], [-1.648, -4.757, 11.641], [-4.577, -8.562, 11.641], [-1.831, -7.611, 11.641], [0.0, 0.0, 9.237], [-3.296, -9.513, 9.237], [-0.549, -8.562, 9.237], [-0.183, -2.854, 9.237], [-5.492, -1.903, 9.237], [-2.746, -0.951, 9.237], [-0.366, -5.708, 9.237], [-5.676, -4.757, 9.237], [-2.929, -3.805, 9.237], [-5.859, -7.611, 9.237], [-3.112, -6.659, 9.237], [0.732, -9.513, 7.0], [-4.577, -8.562, 7.0], [-1.831, -7.611, 7.0], [-1.465, -1.903, 7.0], [-6.774, -0.951, 7.0], [-2.014, -10.465, 7.0], [-1.648, -4.757, 7.0], [-6.957, -3.805, 7.0], [-4.211, -2.854, 7.0], [0.915, -6.659, 7.0], [-4.394, -5.708, 7.0]]}, "structure_after_dft": {"cell_A": [[-8.056, 0.0, 0.0], [2.014, -10.465, 0.0], [0.0, 0.0, 31.111]], "symbols": ["Se", "In", "Se", "In", "Se", "Se", "In", "Se", "In", "Se", "Se", "In", "Se", "In", "Se", "Se", "In", "Se", "In", "Se", "Se", "In", "Se", "In", "Se", "Se", "In", "Se", "In", "Se", "Ta", "Ta", "Ta", "Ta", "Ta", "Ta", "Ta", "Ta", "Ta", "Ta", "Ta", "Ta", "Ta", "Ta", "Ta", "Ta", "Ta", "Ta", "Ta", "Ta", "Ta", "Ta", "Ta", "Ta", "Ta", "Ta", "Ta", "Ta", "Ta", "Ta", "Ta", "Ta", "Ta", "Ta", "Ta", "Ta", "Ta", "Ta", "Ta", "Ta", "Ta", "Ta", "Ta", "Ta"], "positions_A": [[-10.462, -7.025, 24.158], [-10.49, -4.752, 22.814], [-10.496, -4.677, 20.289], [-8.536, -6.0, 18.758], [-10.192, -7.703, 15.78], [-12.508, -3.611, 24.065], [-12.535, -1.277, 22.845], [-12.657, -1.341, 20.322], [-10.573, -2.321, 18.666], [-12.766, -3.46, 15.926], [-6.453, -7.058, 24.148], [-6.443, -4.784, 22.802], [-6.448, -4.836, 20.275], [-4.378, -5.981, 18.63], [-6.806, -6.54, 15.772], [-8.454, -3.589, 24.011], [-8.484, -1.238, 22.83], [-8.549, -1.17, 20.306], [-6.664, -2.506, 18.669], [-9.31, -3.973, 15.862], [-10.52, -0.147, 24.11], [-10.486, 2.214, 22.951], [-10.461, 2.19, 20.429], [-8.345, 1.241, 18.774], [-9.742, 0.152, 15.853], [-6.477, -0.123, 24.128], [-6.435, 2.232, 22.967], [-6.332, 2.27, 20.448], [-4.395, 1.012, 18.782], [-6.276, -0.328, 15.928], [-5.495, -1.899, 14.005], [-2.815, -0.951, 13.827], [0.058, -0.025, 13.982], [-5.737, -4.806, 13.951], [-2.985, -3.782, 13.978], [-0.123, -2.859, 13.849], [-5.782, -7.691, 13.802], [-3.178, -6.573, 13.804], [-0.432, -5.692, 13.975], [-3.23, -9.451, 13.954], [-0.475, -8.582, 13.988], [-6.774, -0.951, 11.588], [-4.028, 0.0, 11.588], [0.732, -9.513, 11.588], [-6.957, -3.805, 11.588], [-4.211, -2.854, 11.588], [-1.465, -1.903, 11.588], [0.915, -6.659, 11.588], [-4.394, -5.708, 11.588], [-1.648, -4.757, 11.588], [-4.577, -8.562, 11.588], [-1.831, -7.611, 11.588], [0.0, 0.0, 9.252], [-3.296, -9.513, 9.252], [-0.549, -8.562, 9.252], [-0.183, -2.854, 9.252], [-5.492, -1.903, 9.252], [-2.746, -0.951, 9.252], [-0.366, -5.708, 9.252], [-5.676, -4.757, 9.252], [-2.929, -3.805, 9.252], [-5.859, -7.611, 9.252], [-3.112, -6.659, 9.252], [0.732, -9.513, 6.998], [-4.577, -8.562, 6.998], [-1.831, -7.611, 6.998], [-1.465, -1.903, 6.998], [-6.774, -0.951, 6.998], [-2.014, -10.465, 6.998], [-1.648, -4.757, 6.998], [-6.957, -3.805, 6.998], [-4.211, -2.854, 6.998], [0.915, -6.659, 6.998], [-4.394, -5.708, 6.998]]}}, {"contact_thickness": "5 planes", "contact_strains": [0.0315, -0.0327], "area_A2": 84.3, "weight": 0.5, "values": {"electron_barrier_eV": 0.562, "hole_barrier_eV": 0.976, "work_function_of_slab_underside_eV": 4.982, "vacuum_level_change_on_adding_sheet_eV": -0.228, "rigid_work_of_separation_J_per_m2": 6.192, "spacing_between_outer_planes_A": 1.934}, "largest_force_eV_per_A": 0.03, "structure_from_learned_potential": {"cell_A": [[-8.056, 0.0, 0.0], [2.014, -10.465, 0.0], [0.0, 0.0, 33.462]], "symbols": ["Se", "In", "Se", "In", "Se", "Se", "In", "Se", "In", "Se", "Se", "In", "Se", "In", "Se", "Se", "In", "Se", "In", "Se", "Se", "In", "Se", "In", "Se", "Se", "In", "Se", "In", "Se", "Ta", "Ta", "Ta", "Ta", "Ta", "Ta", "Ta", "Ta", "Ta", "Ta", "Ta", "Ta", "Ta", "Ta", "Ta", "Ta", "Ta", "Ta", "Ta", "Ta", "Ta", "Ta", "Ta", "Ta", "Ta", "Ta", "Ta", "Ta", "Ta", "Ta", "Ta", "Ta", "Ta", "Ta", "Ta", "Ta", "Ta", "Ta", "Ta", "Ta", "Ta", "Ta", "Ta", "Ta", "Ta", "Ta", "Ta", "Ta", "Ta", "Ta", "Ta", "Ta", "Ta", "Ta", "Ta"], "positions_A": [[-10.46, -7.042, 26.462], [-10.49, -4.769, 25.118], [-10.475, -4.678, 22.587], [-8.567, -6.036, 21.009], [-10.184, -7.676, 18.183], [-12.525, -3.644, 26.351], [-12.538, -1.291, 25.169], [-12.603, -1.368, 22.637], [-10.522, -2.328, 20.925], [-12.68, -3.386, 18.303], [-6.466, -7.068, 26.437], [-6.462, -4.807, 25.07], [-6.467, -4.859, 22.534], [-4.36, -5.972, 20.938], [-6.715, -6.486, 18.207], [-8.453, -3.607, 26.315], [-8.488, -1.249, 25.144], [-8.502, -1.211, 22.611], [-6.593, -2.505, 20.959], [-9.212, -3.988, 18.261], [-10.518, -0.155, 26.427], [-10.494, 2.195, 25.241], [-10.452, 2.161, 22.707], [-8.329, 1.182, 21.076], [-9.852, 0.167, 18.244], [-6.479, -0.139, 26.45], [-6.437, 2.214, 25.281], [-6.334, 2.274, 22.754], [-4.42, 0.982, 21.099], [-6.335, -0.315, 18.312], [-5.503, -1.882, 16.401], [-2.821, -1.0, 16.211], [0.014, -0.021, 16.391], [-5.69, -4.802, 16.366], [-2.942, -3.798, 16.385], [-0.113, -2.837, 16.218], [-5.789, -7.688, 16.203], [-3.178, -6.578, 16.197], [-0.396, -5.721, 16.417], [-3.258, -9.428, 16.362], [-0.5, -8.573, 16.396], [-6.774, -0.951, 14.005], [-4.028, 0.0, 14.005], [0.732, -9.513, 14.005], [-6.957, -3.805, 14.005], [-4.211, -2.854, 14.005], [-1.465, -1.903, 14.005], [0.915, -6.659, 14.005], [-4.394, -5.708, 14.005], [-1.648, -4.757, 14.005], [-4.577, -8.562, 14.005], [-1.831, -7.611, 14.005], [0.0, 0.0, 11.624], [-3.296, -9.513, 11.624], [-0.549, -8.562, 11.624], [-0.183, -2.854, 11.624], [-5.492, -1.903, 11.624], [-2.746, -0.951, 11.624], [-0.366, -5.708, 11.624], [-5.676, -4.757, 11.624], [-2.929, -3.805, 11.624], [-5.859, -7.611, 11.624], [-3.112, -6.659, 11.624], [0.732, -9.513, 9.234], [-4.577, -8.562, 9.234], [-1.831, -7.611, 9.234], [-1.465, -1.903, 9.234], [-6.774, -0.951, 9.234], [-2.014, -10.465, 9.234], [-1.648, -4.757, 9.234], [-6.957, -3.805, 9.234], [-4.211, -2.854, 9.234], [0.915, -6.659, 9.234], [-4.394, -5.708, 9.234], [-0.549, -8.562, 7.0], [-5.859, -7.611, 7.0], [-3.112, -6.659, 7.0], [-2.746, -0.951, 7.0], [0.0, 0.0, 7.0], [-3.296, -9.513, 7.0], [-2.929, -3.805, 7.0], [-0.183, -2.854, 7.0], [-5.492, -1.903, 7.0], [-0.366, -5.708, 7.0], [-5.676, -4.757, 7.0]]}, "structure_after_dft": {"cell_A": [[-8.056, 0.0, 0.0], [2.014, -10.465, 0.0], [0.0, 0.0, 33.462]], "symbols": ["Se", "In", "Se", "In", "Se", "Se", "In", "Se", "In", "Se", "Se", "In", "Se", "In", "Se", "Se", "In", "Se", "In", "Se", "Se", "In", "Se", "In", "Se", "Se", "In", "Se", "In", "Se", "Ta", "Ta", "Ta", "Ta", "Ta", "Ta", "Ta", "Ta", "Ta", "Ta", "Ta", "Ta", "Ta", "Ta", "Ta", "Ta", "Ta", "Ta", "Ta", "Ta", "Ta", "Ta", "Ta", "Ta", "Ta", "Ta", "Ta", "Ta", "Ta", "Ta", "Ta", "Ta", "Ta", "Ta", "Ta", "Ta", "Ta", "Ta", "Ta", "Ta", "Ta", "Ta", "Ta", "Ta", "Ta", "Ta", "Ta", "Ta", "Ta", "Ta", "Ta", "Ta", "Ta", "Ta", "Ta"], "positions_A": [[-10.462, -7.041, 26.504], [-10.49, -4.766, 25.166], [-10.496, -4.674, 22.642], [-8.548, -6.008, 21.108], [-10.195, -7.719, 18.144], [-12.511, -3.63, 26.416], [-12.534, -1.294, 25.2], [-12.658, -1.353, 22.678], [-10.571, -2.317, 21.017], [-12.75, -3.443, 18.275], [-6.45, -7.074, 26.488], [-6.443, -4.8, 25.143], [-6.45, -4.848, 22.616], [-4.37, -5.978, 20.973], [-6.787, -6.516, 18.143], [-8.451, -3.602, 26.357], [-8.482, -1.252, 25.172], [-8.543, -1.167, 22.65], [-6.662, -2.514, 21.016], [-9.313, -3.976, 18.216], [-10.517, -0.163, 26.458], [-10.486, 2.198, 25.297], [-10.462, 2.18, 22.774], [-8.343, 1.246, 21.114], [-9.741, 0.147, 18.206], [-6.478, -0.133, 26.473], [-6.432, 2.217, 25.304], [-6.325, 2.266, 22.785], [-4.392, 0.992, 21.13], [-6.29, -0.331, 18.28], [-5.498, -1.896, 16.357], [-2.821, -0.957, 16.19], [0.056, -0.02, 16.328], [-5.738, -4.803, 16.309], [-2.983, -3.789, 16.323], [-0.122, -2.858, 16.212], [-5.791, -7.69, 16.175], [-3.169, -6.575, 16.172], [-0.427, -5.69, 16.329], [-3.225, -9.453, 16.309], [-0.475, -8.587, 16.34], [-6.774, -0.951, 13.934], [-4.028, 0.0, 13.934], [0.732, -9.513, 13.934], [-6.957, -3.805, 13.934], [-4.211, -2.854, 13.934], [-1.465, -1.903, 13.934], [0.915, -6.659, 13.934], [-4.394, -5.708, 13.934], [-1.648, -4.757, 13.934], [-4.577, -8.562, 13.934], [-1.831, -7.611, 13.934], [0.0, 0.0, 11.614], [-3.296, -9.513, 11.614], [-0.549, -8.562, 11.614], [-0.183, -2.854, 11.614], [-5.492, -1.903, 11.614], [-2.746, -0.951, 11.614], [-0.366, -5.708, 11.614], [-5.676, -4.757, 11.614], [-2.929, -3.805, 11.614], [-5.859, -7.611, 11.614], [-3.112, -6.659, 11.614], [0.732, -9.513, 9.268], [-4.577, -8.562, 9.268], [-1.831, -7.611, 9.268], [-1.465, -1.903, 9.268], [-6.774, -0.951, 9.268], [-2.014, -10.465, 9.268], [-1.648, -4.757, 9.268], [-6.957, -3.805, 9.268], [-4.211, -2.854, 9.268], [0.915, -6.659, 9.268], [-4.394, -5.708, 9.268], [-0.549, -8.562, 7.02], [-5.859, -7.611, 7.02], [-3.112, -6.659, 7.02], [-2.746, -0.951, 7.02], [0.0, 0.0, 7.02], [-3.296, -9.513, 7.02], [-2.929, -3.805, 7.02], [-0.183, -2.854, 7.02], [-5.492, -1.903, 7.02], [-0.366, -5.708, 7.02], [-5.676, -4.757, 7.02]]}}], "notes_on_the_results": {"notes": ["the sheet is polar, so its ionisation energy and affinity are those of the side that faces the contact; on the free sheet's far side the vacuum level differs from that side's by −1.36 eV, in r²SCAN", "a bond in the sheet has changed by over 10%, so the barriers only say where the free sheet's edges would lie"]}, "run_times": ["starting structure from the learned potential PET-MAD, 2 runs (74 to 85 atoms): 110 to 123 s each on 16 vCPUs (AMD EPYC).", "r²SCAN+rVV10 relaxation in our DFT code, 2 runs (74 to 85 atoms): 758 to 816 s each on 16 vCPUs (AMD EPYC, Intel Xeon).", "r²SCAN+rVV10 single point in our DFT code, 2 runs (74 to 85 atoms): 93 to 156 s each on 60 vCPUs (AMD EPYC).", "r²SCAN+rVV10 single points on the whole and its two parts in our DFT code, 2 runs (74 to 85 atoms): 177 to 184 s each on 16 vCPUs (AMD EPYC)."]}